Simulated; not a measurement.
{"formula": "SrCdB2O5", "space_group": "C2/c", "property": "refractive index and optical absorption", "method": {"name": "r²SCAN by independent particles, moved to HSE06's gap, without excitons, local fields, phonons or spin–orbit coupling", "program": "dft", "known_error": "In our tests on 54 crystals with direct gaps over 1.2 eV, it missed the refractive index measured below the gap by 3% on average, while Abbe numbers were about a quarter too high, and absorption near the edge was often only half the measured."}, "notes": ["The remaining notes are on the crystal's structure and ground state.", "The gap in r²SCAN is typically 20 to 30% too narrow, by our tests."], "structure": {"cell": {"a": 7.64, "b": 10.175, "c": 11.148, "beta": 99.21}, "sites": [["Sr", "4e", 0, 0.1311, 0.25], ["Sr", "4e", 0, 0.684, 0.25], ["Cd", "8f", 0.1635, 0.4017, 0.4429], ["B", "8f", 0.0928, 0.1361, 0.004], ["B", "8f", 0.228, 0.4035, 0.1688], ["O", "8f", 0.0612, 0.195, 0.4763], ["O", "8f", 0.1122, 0.1155, 0.8809], ["O", "8f", 0.1207, 0.4941, 0.6269], ["O", "8f", 0.2078, 0.3216, 0.2606], ["O", "8f", 0.2185, 0.0961, 0.0963]], "relaxed_in": "r²SCAN", "starting_structure": "a measured one from the Crystallography Open Database"}, "values": {"refractive_index_at_long_wavelengths": 1.73, "electronic_permittivity": 2.99, "refractive_index_at_589_nm": 1.75, "refractive_index_at_589_nm_by_polarisation": {"at 47° from c": 1.74, "along b": 1.74, "at 37° from a": 1.76}, "birefringence_at_long_wavelengths": 0.02, "birefringence_at_589_nm": 0.022, "abbe_number": 57, "onset_of_direct_absorption_at_1_per_μm_eV": 5.71, "onset_above_band_gap_eV": 0.61, "onset_of_direct_absorption_at_10_per_μm_eV": 6.67, "direct_absorption_at_589_nm_per_μm": 0, "efficiency_of_an_ideal_solar_cell_0.5_μm_thick_by_direct_absorption_percent": 0.0}, "ground_state": {"method": "r²SCAN", "program": "dft", "energy_above_hull_meV_per_atom": 0, "magnetic_order": "none"}, "notes_on_the_results": {"notes": ["Every transition is moved up by 1.09 eV, which makes the least direct gap 5.10 eV, as in HSE06. That is also its band gap.", "The transition across r²SCAN's least direct gap, at Γ, is forbidden or nearly so: its Kane energy 2|p|²/m is under 0.01 eV. The first transition at that point whose mean Kane energy is 1 eV or more lies 0.76 eV higher.", "Direct absorption that is under 1 per μm, but can still matter in a thick piece, begins at the least direct gap of 5.10 eV.", "Some polarisation reaches 1 per μm at 5.66 eV, and at 5.84 eV all of them do, a spread of 0.18 eV. The first polarisation lies at 4° from a and the last at 24° from c, 72° apart.", "Up to 12 eV, the mean ε₂, smoothed, has peaks of 3.2 at 9.4 eV and 3.3 at 10.9 eV.", "The onsets share the error of HSE06's gap. In our tests on crystals other than halides to which it gave 4 to 6 eV, HSE06 missed 14 measured band gaps by 0.4 eV on average, nearly always too narrow, and 28 edges of absorption by as much, either way."]}, "run_times": {"this_property": ["HSE06 single point with band energies (36 atoms, 18 k-points, bands at 5 k-points): 45 s on 16 vCPUs (AMD EPYC).", "r²SCAN single point with independent-particle optics, 2 runs (36 atoms, 45 k-points): 19 s (1 k-point for the optics, 78 empty bands) and 8.2 min (117 empty bands) on 16 vCPUs (AMD EPYC).", "Together these used 2.5 vCPU-hours."]}}